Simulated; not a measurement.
{"title": "Ligand exchange on a hydrogen-ended face, on Si(100)-(2×1), with one H on each dimer atom: HfI₄ binds at Si–H and loses I as HI", "sort": "ligand exchange on a hydrogen-ended face", "process": "Steps of this sort occur in a precursor's half-cycle of atomic layer deposition. These molecules and this surface are one of many combinations that were calculated for comparison, and need not be a working process.", "equation": "Si–H* + HfI₄ → Si–HfI₃* + HI", "notation": "A star marks what is bound to the surface.", "surface": "Si(100)-(2×1), with one H on each dimer atom", "molecules": ["HfI₄, hafnium tetraiodide", "HI, hydrogen iodide"], "series": [{"series": "on several surfaces: HfI₄ binds at X–H and loses I as HI", "what_changes": "the surface", "here": "Si(100)-(2×1), with one H on each dimer atom"}, {"series": "on Si(100)-(2×1), with one H on each dimer atom: MI₄ binds at Si–H and loses I as HI", "what_changes": "the central atom M", "here": "Hf"}, {"series": "on Si(100)-(2×1), with one H on each dimer atom: HfL₄ binds at Si–H and loses L as HL", "what_changes": "the ligand L", "here": "I"}], "method": {"slab": "The slab was cut from the bulk crystal, with 7 atomic layers and an H-capped back. The lowest 2 layers and their H are held. The cell has r²SCAN+rVV10's own lattice constants. This is the flat monohydride, whereas a wafer that was last cleaned in HF is rougher and richer in H. For this record DFT relaxed all but the 32 held atoms of the slab's 80 (Si₅₆H₂₄), in a periodic cell of 10.87 by 10.87 Å at 90° (1.18 nm²) that is 30 Å high.", "dft": "Plane-wave PAW DFT in our DFT code, with a cutoff of 510 eV (around which the plane waves fade out), a 2×2 mesh of k-points shifted from Γ by 0.5 and 0.5 of a step, Gaussian smearing of 0.01 eV and a dipole correction. Each gas is one molecule in a box, at the same cutoff. Structures were converged on r²SCAN+rVV10's own forces, to 0.03 eV/Å unless a doubt says otherwise, by our optimiser, in which a learned potential only chooses the next point. Each energy is then a single point with a search for lower electronic states, magnetic ones included. The values in HSE06-D3(BJ), rev-vdW-DF2, RPBE and ωB97M-V are such single points on r²SCAN+rVV10's structures, and not those methods' own minima or saddles. RPBE has no dispersion term, so can put a state that dispersion binds, as it does a large adsorbed molecule, far too high.", "search": "Paths were searched with the potential PET-MAD (PET-MAD-S 1.6, learned from r²SCAN without spin), with D3(BJ) added. From 2 choices of reacting atoms it relaxed 192 poses with the bonds half made, tried to climb from 4 of them to saddles, and drove the bonds from 20 other starts, and found 18 paths, repeats included. A second learned potential made 120 further searches for saddles and relaxed 200 poses of the adsorbed gas. The path that is given began as the second potential's proposal. 6 of the lowest paths were then tried in DFT. The record gives one that runs downhill from the gas if there is one, and otherwise the lowest, preferring those without side reactions. Each saddle has a negative curvature in DFT, and was followed down on both sides. A lower path, or another reaction altogether, may exist. Any barrier between the gas and the path's start wasn't searched for in DFT.", "zero_point_terms": "They are harmonic, from the vibrations of 11 atoms at and around the reacting bonds, with all the others held. Each is for r²SCAN+rVV10's own states, and needn't suit a method whose value is between others.", "warnings": "The optimiser's points go through the program's interface for dynamics, which can warn of a trajectory's energy whenever the search jumps to an unrelated structure. A real change of electronic state at a given structure shows against its single point, and is then listed as a doubt."}, "known_errors": ["This sort of step hasn't been checked against measurements. Where 17 of our saddles' energies from the gas were set against experiments, mostly for small molecules on silicon and metals, r²SCAN+rVV10 was off by 0.38 eV on average (70% of their mean size), and too low in 16. On the same structures the error was 0.30 eV (55%) in rev-vdW-DF2, 0.28 eV (51%) in RPBE.", "In 97 random steps of this kind, searched with one potential, a second search with twice the tries found a path more than 0.1 eV lower, or one with no barrier, in 16, where barriers averaged 0.9 eV. Three slower ones hadn't ended, and neither search can find a mechanism that wasn't among its routes.", "On our structures, mostly of non-metals, VASP's single points repeated 133 of r²SCAN+rVV10's barriers to 0.008 eV on average (1% of their mean size), and 159 reaction energies to 0.012 eV (1%). A finer k-mesh moved such values by under 0.01 eV on average (under 1%), and by 0.17 eV at most.", "Energies are electronic ones, extrapolated to no smearing, with no zero-point, thermal or entropy terms and no spin–orbit coupling. They hold for this slab and coverage, and the slab's size wasn't varied for this case."], "reacting_bonds": {"site_and_mechanism": "at a SiH bonded to three Si, with that group's own hydrogen", "bonds_to_form": ["H79–I82", "Hf81–Si55"], "bonds_to_break": ["Si55–H79"], "bonds_free_to_break_or_stay": ["Hf81–I82"]}, "outcome": "One saddle was found on the path.", "values": [{"quantity": "barrier", "definition": "The energy of the saddle less that of the path's start.", "eV": {"r²SCAN+rVV10": 1.72, "HSE06-D3(BJ)": 1.49, "rev-vdW-DF2": 1.64, "RPBE": 2.17, "ωB97M-V": 1.73}, "agreement": "The slab's 4 methods with dispersion span 0.24 eV, or 14% of r²SCAN+rVV10's value.", "zero_point_term_to_add_eV": {"r²SCAN+rVV10": -0.08}}, {"quantity": "saddle's energy from the gas", "definition": "The energy of the saddle less that of the reactants apart. It's negative where the saddle lies below the gas's level.", "eV": {"r²SCAN+rVV10": 1.26, "HSE06-D3(BJ)": 0.65, "rev-vdW-DF2": 1.18, "RPBE": 2.54, "ωB97M-V": 1.11}, "agreement": "The slab's 4 methods with dispersion agree on the sign, and span 0.61 eV, or 48% of r²SCAN+rVV10's value. RPBE, without dispersion, has the same sign as r²SCAN+rVV10.", "zero_point_term_to_add_eV": {"r²SCAN+rVV10": -0.08}}, {"quantity": "reverse barrier", "definition": "The energy of the saddle less that of the path's end.", "eV": {"r²SCAN+rVV10": 0.33, "HSE06-D3(BJ)": 0.32, "rev-vdW-DF2": 0.3, "RPBE": 0.26, "ωB97M-V": 0.31}, "agreement": "The slab's 4 methods with dispersion span 0.03 eV, or 9% of r²SCAN+rVV10's value.", "zero_point_term_to_add_eV": {"r²SCAN+rVV10": -0.05}}, {"quantity": "largest rise", "definition": "Each method's own largest rise from one state to a later one, between the reactants and the products, among the states that it calculated. In r²SCAN+rVV10 it's from the path's start to the products apart.", "eV": {"r²SCAN+rVV10": 1.73, "HSE06-D3(BJ)": 1.7, "rev-vdW-DF2": 1.64, "RPBE": 2.54, "ωB97M-V": 1.77}, "agreement": "The slab's 4 methods with dispersion span 0.13 eV, or 8% of r²SCAN+rVV10's value.", "zero_point_term_to_add_eV": {"r²SCAN+rVV10": -0.08}}, {"quantity": "adsorption energy", "definition": "The energy of the path's start less that of the reactants apart. It's negative where the gas binds, before it reacts. Only places near the reacting sites were searched.", "eV": {"r²SCAN+rVV10": -0.46, "HSE06-D3(BJ)": -0.84, "rev-vdW-DF2": -0.47, "RPBE": 0.37, "ωB97M-V": -0.62}, "agreement": "The slab's 4 methods with dispersion agree on the sign, and span 0.38 eV, or 83% of r²SCAN+rVV10's value. RPBE, without dispersion, has the opposite sign to r²SCAN+rVV10.", "zero_point_term_to_add_eV": {"r²SCAN+rVV10": 0.0}}, {"quantity": "reaction energy", "definition": "The energy of the products apart less that of the reactants apart. It's negative where the step releases energy. The surface after was relaxed from this path's end, and may not be in its lowest form.", "eV": {"r²SCAN+rVV10": 1.28, "HSE06-D3(BJ)": 0.86, "rev-vdW-DF2": 1.17, "RPBE": 1.84, "ωB97M-V": 1.15}, "agreement": "The slab's 4 methods with dispersion agree on the sign, and span 0.42 eV, or 33% of r²SCAN+rVV10's value. RPBE, without dispersion, has the same sign as r²SCAN+rVV10.", "zero_point_term_to_add_eV": {"r²SCAN+rVV10": -0.07}}, {"quantity": "reaction energy before anything leaves", "definition": "The energy of the path's end less that of the reactants apart.", "eV": {"r²SCAN+rVV10": 0.94, "HSE06-D3(BJ)": 0.33, "rev-vdW-DF2": 0.88, "RPBE": 2.28, "ωB97M-V": 0.79}, "agreement": "The slab's 4 methods with dispersion agree on the sign, and span 0.61 eV, or 65% of r²SCAN+rVV10's value. RPBE, without dispersion, has the same sign as r²SCAN+rVV10.", "zero_point_term_to_add_eV": {"r²SCAN+rVV10": -0.03}}, {"quantity": "desorption energy of what leaves", "definition": "The energy of the products apart less that of the path's end. It includes the surface's relaxation afterwards, and no barrier to it was searched for.", "eV": {"r²SCAN+rVV10": 0.34, "HSE06-D3(BJ)": 0.52, "rev-vdW-DF2": 0.3, "RPBE": -0.44, "ωB97M-V": 0.36}, "agreement": "The slab's 4 methods with dispersion agree on the sign, and span 0.22 eV, or 65% of r²SCAN+rVV10's value. RPBE, without dispersion, has the opposite sign to r²SCAN+rVV10.", "zero_point_term_to_add_eV": {"r²SCAN+rVV10": -0.04}}], "rate_constants": {"about": "log₁₀ of rates in s⁻¹ over one saddle at one site, by harmonic transition-state theory. Each takes its method's energies, and r²SCAN+rVV10's quantum vibrations of the atoms that the zero-point terms cover, with those under 50 cm⁻¹ raised to that. The spread is that of the methods with dispersion. It isn't the whole error, since tunnelling, other paths, anharmonic motion and the other atoms' entropy are left out. None is given where a barrier is too low for the theory, or from a molecule that the method binds by under 3kT. They haven't been checked against measurements, and aren't rates of growth or etching.", "tables": [{"of": "From the gas over the saddle. It's for a free site and an ideal gas at 1 Torr, and holds while adsorbed molecules mostly desorb again. None is given where they would mostly fill the site.", "rates": [{"celsius": 100, "log10_per_second": {"r²SCAN+rVV10": -16.7, "HSE06-D3(BJ)": -8.4, "rev-vdW-DF2": -15.6, "RPBE": -34.0, "ωB97M-V": -14.6}, "spread_in_decades": 8.3}, {"celsius": 200, "log10_per_second": {"r²SCAN+rVV10": -13.0, "HSE06-D3(BJ)": -6.5, "rev-vdW-DF2": -12.1, "RPBE": -26.6, "ωB97M-V": -11.4}, "spread_in_decades": 6.5}, {"celsius": 300, "log10_per_second": {"r²SCAN+rVV10": -10.6, "HSE06-D3(BJ)": -5.2, "rev-vdW-DF2": -9.8, "RPBE": -21.8, "ωB97M-V": -9.2}, "spread_in_decades": 5.4}, {"celsius": 400, "log10_per_second": {"r²SCAN+rVV10": -8.9, "HSE06-D3(BJ)": -4.3, "rev-vdW-DF2": -8.2, "RPBE": -18.4, "ωB97M-V": -7.7}, "spread_in_decades": 4.6}]}, {"of": "From the path's start over the saddle. The molecule can desorb instead, so this doesn't rank gases by how readily they react.", "rates": [{"celsius": 100, "log10_per_second": {"r²SCAN+rVV10": -9.2, "HSE06-D3(BJ)": -6.0, "rev-vdW-DF2": -8.1, "RPBE": null, "ωB97M-V": -9.3}, "spread_in_decades": 3.3}, {"celsius": 200, "log10_per_second": {"r²SCAN+rVV10": -4.4, "HSE06-D3(BJ)": -1.9, "rev-vdW-DF2": -3.6, "RPBE": null, "ωB97M-V": -4.5}, "spread_in_decades": 2.6}, {"celsius": 300, "log10_per_second": {"r²SCAN+rVV10": -1.3, "HSE06-D3(BJ)": 0.8, "rev-vdW-DF2": -0.6, "RPBE": null, "ωB97M-V": -1.3}, "spread_in_decades": 2.1}, {"celsius": 400, "log10_per_second": {"r²SCAN+rVV10": 0.9, "HSE06-D3(BJ)": 2.7, "rev-vdW-DF2": 1.5, "RPBE": null, "ωB97M-V": 0.9}, "spread_in_decades": 1.8}]}, {"of": "Backwards from the path's end over the saddle. The molecule can desorb instead, so this doesn't rank gases by how readily they react.", "rates": [{"celsius": 100, "log10_per_second": {"r²SCAN+rVV10": 9.2, "HSE06-D3(BJ)": 9.4, "rev-vdW-DF2": 9.6, "RPBE": null, "ωB97M-V": 9.4}, "spread_in_decades": 0.4}, {"celsius": 200, "log10_per_second": {"r²SCAN+rVV10": 10.1, "HSE06-D3(BJ)": 10.2, "rev-vdW-DF2": 10.4, "RPBE": null, "ωB97M-V": 10.2}, "spread_in_decades": 0.3}, {"celsius": 300, "log10_per_second": {"r²SCAN+rVV10": 10.7, "HSE06-D3(BJ)": 10.8, "rev-vdW-DF2": 10.9, "RPBE": null, "ωB97M-V": 10.8}, "spread_in_decades": 0.2}, {"celsius": 400, "log10_per_second": {"r²SCAN+rVV10": 11.1, "HSE06-D3(BJ)": 11.2, "rev-vdW-DF2": 11.3, "RPBE": null, "ωB97M-V": 11.2}, "spread_in_decades": 0.2}]}]}, "notes": ["A separate search over sites and conformers found no product of this equation alone that lies more than 0.05 eV below this path's."], "states": {"about": "All of these are r²SCAN+rVV10's, unless a key names another method. An atom's number is its place in the cell, and a bonded neighbour is any atom within about 1.3 times the sum of the covalent radii, which at a saddle can be a mere contact. Energies count from the surface before the step, with any arriving gas far away. An imaginary wavenumber is from DFT's curvature along a direction that the optimiser's model gave, so its size is a lower limit. Stiff vibrations are the harmonic ones above 1300 cm⁻¹, of the atoms around the reacting bonds alone. Bader's charges are left out where their basins were doubtful, and on a slab with covalent bonds between like atoms, where their signs can mislead. Löwdin's are on another scale, and are too positive by the electrons that their orbitals miss, as their mean shows. A slab's gap and edges are those of the whole thin slab at its k-points, surface states and underside included, so they aren't the material's own. Those points omit Γ, so they can overstate even the slab's gap, and serve only to compare states. Where a molecule has no bound empty level, its LUMO is a state of its box. The dipole is the whole cell's, and is positive where its positive end is on top.", "in_order": [{"state": "the surface before the step", "is": "a minimum", "lengths_Å": {"Si55–H79": 1.49}, "stiff_vibrations_per_cm": [2154, 2161], "bonded_neighbours_Å": {"Si55": "H79 1.49, Si42 2.36, Si47 2.36, Si54 2.41", "H79": "Si55 1.49"}, "loewdin_charges_e": {"Si55": 0.15, "H79": -0.04, "mean of all atoms": 0.04}, "gap_eV": {"r²SCAN+rVV10": 1.69, "HSE06-D3(BJ)": 2.12}, "band_edges_from_the_vacuum_eV": {"r²SCAN+rVV10": {"highest_filled": -5.24, "lowest_empty": -3.56}, "HSE06-D3(BJ)": {"highest_filled": -5.49, "lowest_empty": -3.37}}, "dipole_e_Å": 0.04}, {"state": "the arriving gas", "is": "a molecule of HfI₄", "lengths_Å": {"Hf81–I82": 2.66}, "bonded_neighbours_Å": {"Hf81": "I84 2.66, I83 2.66, I85 2.66, I82 2.66", "I82": "Hf81 2.66"}, "loewdin_charges_e": {"Hf81": 0.77, "I82": -0.14, "mean of all atoms": 0.04}, "homo_lumo_gap_eV": {"r²SCAN+rVV10": 3.94, "HSE06-D3(BJ)": 4.58}}, {"state": "the path's start", "is": "a minimum", "energy_eV": -0.46, "lengths_Å": {"H79–I82": 3.44, "Hf81–Si55": 4.57, "Si55–H79": 1.5, "Hf81–I82": 2.67}, "stiff_vibrations_per_cm": [2121, 2161], "bonded_neighbours_Å": {"Si55": "H79 1.50, Si47 2.35, Si42 2.35, Si54 2.41", "H79": "Si55 1.50", "Hf81": "I83 2.66, I85 2.66, I82 2.67, I84 2.67", "I82": "Hf81 2.67"}, "loewdin_charges_e": {"Si55": 0.16, "H79": -0.09, "Hf81": 0.76, "I82": -0.14, "mean of all atoms": 0.04}, "gap_eV": {"r²SCAN+rVV10": 1.68, "HSE06-D3(BJ)": 2.11}, "dipole_e_Å": 0.01}, {"state": "the saddle", "is": "a saddle", "energy_eV": 1.26, "lengths_Å": {"H79–I82": 1.67, "Hf81–Si55": 2.72, "Si55–H79": 2.51, "Hf81–I82": 3.19}, "angles_deg": {"Si55–H79–I82": 144, "Hf81–I82–H79": 64, "H79–Si55–Hf81": 67, "I82–Hf81–Si55": 84}, "imaginary_wavenumber_per_cm": 415, "stiff_vibrations_per_cm": [1736, 2174], "bonded_neighbours_Å": {"Si55": "Si47 2.39, Si42 2.40, Si54 2.43, Hf81 2.72", "H79": "I82 1.67", "Hf81": "I84 2.68, I83 2.70, I85 2.71, I82 3.19, Si55 2.72", "I82": "H79 1.67, Hf81 3.19"}, "loewdin_charges_e": {"Si55": -0.23, "H79": 0.09, "Hf81": 0.77, "I82": 0.11, "mean of all atoms": 0.04}, "gap_eV": {"r²SCAN+rVV10": 1.65, "HSE06-D3(BJ)": 2.09}, "dipole_e_Å": -0.08}, {"state": "the path's end", "is": "a minimum", "energy_eV": 0.94, "lengths_Å": {"H79–I82": 1.67, "Hf81–Si55": 2.69, "Si55–H79": 4.04, "Hf81–I82": 3.06}, "stiff_vibrations_per_cm": [1797, 2172], "bonded_neighbours_Å": {"Si55": "Si47 2.38, Si42 2.38, Si54 2.43, Hf81 2.69", "H79": "I82 1.67", "Hf81": "Si55 2.69, I84 2.69, I83 2.72, I85 2.73, I82 3.06", "I82": "H79 1.67, Hf81 3.06"}, "loewdin_charges_e": {"Si55": -0.21, "H79": 0.1, "Hf81": 0.76, "I82": 0.16, "mean of all atoms": 0.04}, "gap_eV": {"r²SCAN+rVV10": 1.66, "HSE06-D3(BJ)": 2.1}, "dipole_e_Å": -0.08}, {"state": "the surface after the step", "is": "a minimum", "lengths_Å": {"Hf81–Si55": 2.65}, "stiff_vibrations_per_cm": [2145], "bonded_neighbours_Å": {"Si55": "Si47 2.37, Si42 2.38, Si54 2.43, Hf81 2.65", "Hf81": "Si55 2.65, I85 2.66, I83 2.66, I84 2.67"}, "loewdin_charges_e": {"Si55": -0.23, "Hf81": 0.8, "mean of all atoms": 0.04}, "gap_eV": {"r²SCAN+rVV10": 1.66, "HSE06-D3(BJ)": 2.09}, "band_edges_from_the_vacuum_eV": {"r²SCAN+rVV10": {"highest_filled": -5.28, "lowest_empty": -3.63}, "HSE06-D3(BJ)": {"highest_filled": -5.52, "lowest_empty": -3.43}}, "dipole_e_Å": 0.02}, {"state": "the leaving gas", "is": "a molecule of HI", "lengths_Å": {"H79–I82": 1.61}, "stiff_vibrations_per_cm": [2321], "bonded_neighbours_Å": {"H79": "I82 1.61", "I82": "H79 1.61"}, "loewdin_charges_e": {"H79": 0.11, "I82": -0.04, "mean of all atoms": 0.04}, "homo_lumo_gap_eV": {"r²SCAN+rVV10": 5.62, "HSE06-D3(BJ)": 6.19}}]}, "structures": {"about": "Positions in Å of the reacting groups and the atoms that hold them, with the vacuum along +z. The slab is periodic in its plane, so two bonded atoms may be printed a cell apart. The minima and saddles are r²SCAN+rVV10's.", "the path's start": "Si42 6.87 9.44 13.73; Si47 9.59 12.16 13.73; Si54 10.37 8.66 14.94; Si55 8.67 10.36 14.94; H79 8.28 10.74 16.33; Hf81 7.56 11.56 19.20; I82 5.32 10.65 18.07; I83 6.99 12.20 21.71; I84 9.51 9.74 19.25; I85 8.30 13.79 17.95", "the saddle": "Si42 6.89 9.43 13.77; Si47 9.58 12.13 13.76; Si54 10.37 8.62 14.94; Si55 8.68 10.36 15.08; H79 6.33 10.45 15.96; Hf81 8.56 10.80 17.77; I82 5.40 10.83 17.30; I83 7.97 8.45 18.98; I84 11.19 10.79 18.33; I85 8.12 13.40 18.38", "the path's end": "Si42 6.90 9.45 13.77; Si47 9.59 12.13 13.76; Si54 10.38 8.64 14.94; Si55 8.68 10.36 15.07; H79 5.23 9.29 16.87; Hf81 8.46 10.75 17.72; I82 5.43 10.87 17.36; I83 7.95 8.28 18.74; I84 11.08 10.84 18.36; I85 7.92 13.36 18.30"}, "run_times": ["search for the step's paths with the learned potential PET-MAD and D3(BJ) (85 atoms): 2,083 s on 16 vCPUs (AMD EPYC).", "first guesses at the step's saddles with the learned potential PET-MAD and D3(BJ) (85 atoms): 103 s on 16 vCPUs (Intel Xeon).", "searches for saddles and their ends with a learned potential, and not DFT, 3 runs (85 atoms): 3 to 59 s each on one shared H100.", "turning groups about their bonds, with no energies: 2 s on 4 vCPUs (AMD EPYC).", "relaxations with a learned potential, and not DFT, 2 runs (83 to 85 atoms): 10 to 19 s each on one shared H100.", "checks of the proposed structures with the learned potential PET-MAD and D3(BJ), 2 runs (85 atoms): 49 to 74 s each on 8 vCPUs (AMD EPYC).", "r²SCAN+rVV10 relaxation in our DFT code, with the learned potential PET-MAD choosing the steps, 7 runs (80 to 85 atoms): 33 to 105 s each on 16 vCPUs (AMD EPYC, Intel Xeon).", "r²SCAN+rVV10 single point in our DFT code, with a search for lower electronic states, 10 runs (80 to 85 atoms): 61 to 189 s each on 16 vCPUs (AMD EPYC, Intel Xeon).", "r²SCAN+rVV10 relaxation of a molecule in our DFT code, with the learned potential PET-MAD choosing the steps, 2 runs (2 to 5 atoms): 28 to 36 s each on 8 vCPUs (AMD EPYC, Intel Xeon).", "r²SCAN+rVV10 single point of a molecule in our DFT code, with a search for lower electronic states, 2 runs (2 to 5 atoms): 16 to 71 s each on 8 vCPUs (AMD EPYC, Intel Xeon).", "r²SCAN+rVV10 search for saddles and their ends in our DFT code, with the learned potential PET-MAD choosing the steps (85 atoms): 911 s on 16 vCPUs (AMD EPYC).", "search for the lowest product with the learned potential PET-MAD and D3(BJ) (85 atoms): 277 s on 16 vCPUs (AMD EPYC).", "rev-vdW-DF2 single point of a molecule in our DFT code, with a search for lower electronic states, 2 runs (2 to 5 atoms): 18 to 50 s each on 8 vCPUs (AMD EPYC, Intel Xeon).", "RPBE single point of a molecule in our DFT code, with a search for lower electronic states, 2 runs (2 to 5 atoms): 10 to 28 s each on 8 vCPUs (AMD EPYC, Intel Xeon).", "HSE06-D3(BJ) single point of a molecule in our DFT code, with a search for lower electronic states (5 atoms): 11 s on one H200.", "ωB97M-V single point of a molecule in our DFT code, with a search for lower electronic states (5 atoms): 16 s on one H200.", "HSE06-D3(BJ) single point of a molecule in our DFT code, with a search for lower electronic states (2 atoms): 20 s on 8 vCPUs (AMD EPYC).", "ωB97M-V single point of a molecule in our DFT code, with a search for lower electronic states (2 atoms): 46 s on 8 vCPUs (AMD EPYC).", "rev-vdW-DF2 single point in our DFT code, with a search for lower electronic states (80 atoms): 32 s on 16 vCPUs (AMD EPYC).", "RPBE single point in our DFT code, with a search for lower electronic states (80 atoms): 24 s on 16 vCPUs (AMD EPYC).", "HSE06-D3(BJ) single point in our DFT code, with a search for lower electronic states (80 atoms): 20 s on one H200.", "ωB97M-V single point in our DFT code, with a search for lower electronic states (80 atoms): 43 s on one H200.", "rev-vdW-DF2 single points on 4 structures in our DFT code, with a search for lower electronic states (85 atoms): 244 s on 16 vCPUs (AMD EPYC).", "RPBE single points on 4 structures in our DFT code, with a search for lower electronic states (85 atoms): 181 s on 16 vCPUs (AMD EPYC).", "HSE06-D3(BJ) single points on 4 structures in our DFT code, with a search for lower electronic states (85 atoms): 77 s on one H200.", "ωB97M-V single points on 4 structures in our DFT code, with a search for lower electronic states (85 atoms): 167 s on one H200.", "r²SCAN+rVV10 force constants by finite differences in our DFT code, 5 runs (80 to 85 atoms): 232 to 847 s each on 16 vCPUs (AMD EPYC, Intel Xeon).", "r²SCAN+rVV10 force constants by finite differences in our DFT code, 2 runs (2 to 5 atoms): 34 to 169 s each on 8 vCPUs (AMD EPYC, Intel Xeon)."]}